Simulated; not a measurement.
{"formula": "AgRhF6", "space_group": "P-1", "property": "surface energy and band edges", "of": {"face": "(1 0 -1)", "termination": "F, with 2 F at 1.08 Å beneath it as cut"}, "method": {"name": "r²SCAN on a slab, with HSE06 for the band edges that are marked so", "program": "dft", "known_error": "Magnets with a gap are untested, and on ten faces of other crystals ionisation energies were on average 0.8 eV too low in r²SCAN and 0.4 eV off in HSE06, and up to 1.7 and 1.1 too low."}, "notes": ["The slab was started in the crystal's magnetic order, and no other was tried at the face.", "The band edges given are the crystal's own.", "The surface stress is rough: in our test on one face of a metal, it went from 0.8 to 1.9 N/m with the mesh and the thickness.", "The moments are sizes, for each element's outermost atoms, however deep those lie. Each is within a sphere whose radius is about 0.4 of its atom's shortest bond, so a change in that bond at the face changes the value by that alone.", "The cut breaks 6.9 Ag–F (2.20 Å) bonds per nm², for the two new faces together.", "The slab's atoms weren't shaken in DFT, so any distortion that orders the orbitals at the face may have been missed. In our tests with a U on six faces whose ions have a choice of orbitals, shaking lowered two surface energies, by 12 and 23%.", "The slab is bare and stoichiometric. A learned potential (PET-OMat) chose its cut and starting positions, from which r²SCAN relaxed it, with its middle held. A reconstruction may have been missed.", "The remaining notes are on the crystal's structure and ground state.", "r²SCAN can choose the wrong magnetic order, or give one to a crystal that really has none."], "caution": "Some of these results are doubtful; see the notes after them.", "structure": {"cell": {"a": 4.984, "b": 5.033, "c": 5.552, "alpha": 113.66, "beta": 91.42, "gamma": 118.77}, "sites": [["Ag", "1a", 0, 0, 0], ["Rh", "1f", 0.5, 0, 0.5], ["F", "2i", 0.1223, 0.5743, 0.2773], ["F", "2i", 0.2676, 0.1524, 0.7212], ["F", "2i", 0.4355, 0.173, 0.2643]], "relaxed_in": "r²SCAN", "starting_structure": "a calculated one from the Materials Cloud three-dimensional crystals database, as copied in the data set Massive Atomic Diversity", "slab": {"atoms": 80, "thickness_A": 18.6, "surface_cell": {"a": 7.37, "b": 7.9, "gamma": 82.4}}}, "values": {"surface_energy_J_per_m2": 0.25, "ionisation_energy_eV": 7.97, "electron_affinity_eV": 7.86, "ionisation_energy_hse06_eV": 8.88, "electron_affinity_hse06_eV": 7.34, "work_function_eV": 7.98, "gap_at_face_eV": 0.0, "tensile_surface_stress_averaged_over_directions_N_per_m": 0.5, "outer_atoms_move_out_from_slab_middle_A": {"F": 0.11}, "moment_within_spheres_of_topmost_atoms_μB": {"Ag": 0.34, "Rh": 0.73}, "their_moment_within_spheres_in_the_crystal_μB": {"Ag": 0.47, "Rh": 0.69}}, "ground_state": {"method": "r²SCAN", "program": "dft", "energy_above_hull_meV_per_atom": 0, "magnetic_order": "ferromagnetic"}, "notes_on_the_results": {"notes": ["The slab has no gap. That may be because its faces have states of their own, but also because its d or f electrons have filled other orbitals than in the crystal, so all its values are doubtful.", "HSE06 was run on a mesh that is coarse for a slab with no gap, so its band edges are less sure.", "The remaining notes are on the crystal's structure and ground state.", "The crystal's relaxation began in space group R-3 with 8 atoms in the primitive cell, and didn't keep that symmetry.", "Without a U, the gap in r²SCAN of a compound with moments on an open d shell can be several times too narrow.", "The ground state leaves out spin–orbit coupling, which is strong on Rh, and can change or remove the moments, and with them the order and any gap."]}, "run_times": {"this_property": ["The learned potential PET-OMat, first guess at the structure, which DFT may not use (16 atoms): 8 s on 4 vCPUs (Intel Xeon).", "The learned potential PET-OMat, screening and relaxations of candidate slabs, 5 runs: from 7 s (at most 96 atoms) to 5.8 min (at most 96 atoms, 13 faces) on 16 vCPUs (Intel Xeon), summing to 13 min.", "r²SCAN relaxation in a fixed cell, 8 runs (spin-polarised, cell with vacuum): from 51 s (32 atoms, 20 k-points, 6 steps) to 21 min (160 atoms, 15 k-points, 7 steps) on 16 vCPUs (AMD EPYC), summing to 45 min.", "r²SCAN single point, 12 runs (spin-polarised): from 26 s (32 atoms, 12 k-points, cell with vacuum) to 5.5 min (80 atoms, 56 k-points, cell with vacuum) on 16 vCPUs (AMD EPYC), summing to 26 min.", "r²SCAN single point (160 atoms, 32 k-points, spin-polarised, cell with vacuum): 17 min on 32 vCPUs (Intel Xeon).", "HSE06 single point with band energies (8 atoms, 80 k-points, bands at 7 k-points, spin-polarised): 36 s on 16 vCPUs (AMD EPYC).", "r²SCAN single point with band energies, 2 runs (8 atoms, bands at 1 k-point, spin-polarised): 13 s (80 k-points) and 22 s (180 k-points) on 4 vCPUs (AMD EPYC).", "r²SCAN single point with band energies (160 atoms, 32 k-points, bands at 17 k-points, spin-polarised, cell with vacuum): 11 min on 32 vCPUs (AMD EPYC).", "r²SCAN single point with band energies (48 atoms, 36 k-points, bands at 38 k-points, spin-polarised, cell with vacuum): 2.3 min on 16 vCPUs (AMD EPYC).", "HSE06 single point, 2 runs (spin-polarised, cell with vacuum): 37 min (32 atoms, 12 k-points) and 99 min (48 atoms, 9 k-points) on 16 vCPUs.", "HSE06 single point, with its SCF unconverged (112 atoms, 6 k-points, spin-polarised, cell with vacuum): 64 min on 32 vCPUs (Intel Xeon).", "HSE06 single point, out of memory (112 atoms, 6 k-points, spin-polarised, cell with vacuum): 84 s on 16 vCPUs (AMD EPYC).", "Together these used 109 vCPU-hours.", "These runs were for 3 cuts of its faces together."]}}